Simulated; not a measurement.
{"formula": "Nd5Si3C", "space_group": "P6_3/mcm", "property": "optical response and colour of a metal", "method": {"name": "r²SCAN", "program": "our DFT code", "known_error": "In our tests on 21 metals, its reflectance near 633 nm missed the measured one by 4 percentage points in the median, but by 19 to 28 in copper, TiN and AuAl₂, and in an earlier test by 38 in VN."}, "notes": ["The spectrum is that of independent particles, without local fields or spin–orbit coupling. The free electrons' damping isn't calculated, but taken as 0.1 eV. The transitions between bands are smeared by 0.1 eV, and their lifetimes, which would smooth peaks and dips, are left out.", "A reflectance is a flat surface's at normal incidence, and the colour is that of its mirror reflection in daylight. They and ε are means over polarisations. The film is free-standing and has that mean ε, and the sunlight is AM1.5G. The sphere is far smaller than the wavelength, and a value for a range is a mean over photon energy. The dip is the lowest clear local minimum from 390 to 750 nm, and its place is only rough.", "The 4f electrons of Nd are held in the core, so every transition from or to them is missing.", "The lowest plasmon is taken as the first energy at which ε₁ rises through zero with an ε₂ under 2, or under 5 if that zero is sharp. The strongest peak of energy loss can lie far higher. Over 8 eV ε₁ often grazes zero, so the plasmon can be many eV wide, and another zero could have counted. Its energy hasn't been tested against measurement.", "The remaining notes are on the crystal's structure and ground state.", "Nd is calculated as trivalent, with its 4f electrons held in the core, so their moment and levels are left out. Its PAW file is pslibrary's, regenerated with an added f projector that was set by agreement with VASP."], "structure": {"cell": {"a": 8.779, "c": 6.798}, "sites": [["Nd", "4d", "1/3", "2/3", 0], ["Nd", "6g", 0.2227, 0, 0.25], ["Si", "6g", 0.5875, 0, 0.25], ["C", "2b", 0, 0, 0]], "relaxed_in": "r²SCAN", "starting_structure": "a calculated one from the Materials Project"}, "values": {"unscreened_plasma_energy_of_free_electrons_eV": 1.64, "least_unscreened_plasma_energy_over_polarisations_eV": 1.0, "polarisation_of_plasmon_and_onset": "along c", "lowest_plasmon_eV": 13.7, "interband_onset_eV": null, "reflectance_percent": {"450 nm": 41, "550 nm": 44, "633 nm": 44, "650 nm": 44}, "permittivity_at_633_nm": {"ε1": 5.9, "ε2": 15}, "dip_in_reflectance": {"wavelength_nm": 410, "reflectance_percent": 36}, "interband_ε2": {"0.5 eV": 30, "0.75 eV": 27, "1 eV": 26, "1.25 eV": 17, "1.5 eV": 16, "2 eV": 15, "3 eV": 9.5, "5 eV": 9.6}, "colour_CIELAB": {"L*": 73, "a*": -2, "b*": 4, "C*": 4}, "sunlight_absorbed_by_an_opaque_piece_percent": 54, "daylight_through_a_10_nm_film_percent": 30, "width_of_hyperbolic_range_eV": 0.0, "absorption_of_a_small_sphere_in_water_um2_per_um3": {"400 to 700 nm": 16, "700 to 1350 nm": 6.5}, "mean_interband_ε2_from_800_to_2500_nm": 23}, "ground_state": {"method": "r²SCAN", "program": "our DFT code", "energy_above_hull_meV_per_atom": 90, "magnetic_order_without_4f_moments": "none"}, "notes_on_the_results": {"notes": ["The free electrons' plasma energy is 1.64 eV (1.0 across c and 2.5 along c). The plasmon is given for light polarised along c, where the crystal conducts best. That polarisation's ε₁ first rises through zero at 0.62 eV, but with an ε₂ of 20 that is too damped to count as a plasmon. The lowest zero that is sharp, or has little loss, is the plasmon at 13.70 eV.", "For light polarised along c, the ε₂ of the transitions between bands is already over 1 at 0.3 eV, the lowest energy that is looked at, so no onset is given. A clear window, in which it stays under 1 just above the plasmon, is looked for only where the plasmon lies under 5 eV.", "At 633 nm, depending on the polarisation, it reflects 43% across c and 47% along c, a contrast of 3 points by the unrounded values.", "The absorption of a small sphere of it in water has no strong, clear peak between 0.5 and 5 eV, but rises to 52 μm² per μm³ by 5 eV. The sphere's plasmon needs ε₁ near −3.5 and a small ε₂.", "From 4.23 eV to 4.86 eV, ε₁ is negative for one polarisation and positive for another, and that is the widest of several such stretches. But to count as hyperbolic it has to be larger in size than ε₂ in both, and no such range is 0.05 eV wide. Within that stretch it comes nearest at 4.73 eV, where ε is 0.99 + 11i across c and −0.88 + 9.6i along c."]}, "run_times": {"this_property": ["Our DFT code, r²SCAN single point with independent-particle optics (18 atoms, 175 k-points, 175 empty bands): 27 min on 4 vCPUs (AMD EPYC)."]}}